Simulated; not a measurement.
{"formula": "Zn2MoO4(SeO3)", "space_group": "P2_1", "property": "Raman spectrum", "method": {"name": "harmonic modes at Γ, from force constants, Born charges and Raman tensors by perturbation theory in r²SCAN, with Placzek's formula for a powder's areas at 532 nm and 300 K, off resonance", "program": "The DFT code, with our own scripts for the modes, their symmetries and their areas", "known_error": "In our tests on 40 insulators, half of 110 measured Raman lines were met within 1.4%, and nine in ten within 7%; the line of largest area was the one that is measured strongest in 8 of 10 crystals (whose spectra we took from memory), and no efficiency was set against a measured one."}, "notes": ["Strongest means of largest area. Widths aren't calculated, and a narrow line may stand taller.", "Only a few kinds of bond are examined in naming a mode's motion, so it may also stretch others.", "The remaining notes are on the crystal's structure and ground state.", "In a wide-gap oxide of Ti, V, Nb, Ta, Mo or W, the gap in r²SCAN is typically 0 to 15% below the measured edge of absorption, by our tests."], "values": {"lines_allowed_by_symmetry": 63, "strongest_line_cm-1": 947, "strongest_line_percent_of_area": 22, "strongest_line_efficiency_1e-9_per_cm_per_sr": 260, "total_efficiency_1e-9_per_cm_per_sr": 1200, "lines": [{"frequency_cm-1": 64, "symmetry": "B", "area_percent_of_strongest": 3, "kinetic_energy_and_motion": "O 35%, Mo 29%, Se 20%"}, {"frequency_cm-1": 68, "symmetry": "A", "area_percent_of_strongest": 2, "kinetic_energy_and_motion": "O 42%, Mo 31%, Se 15%"}, {"frequency_cm-1": 74, "symmetry": "A", "area_percent_of_strongest": 8, "kinetic_energy_and_motion": "Zn 38%, O 35%"}, {"frequency_cm-1": 78, "symmetry": "B", "area_percent_of_strongest": "<1", "kinetic_energy_and_motion": "O 43%, Mo 40%"}, {"frequency_cm-1": 86, "symmetry": "A", "area_percent_of_strongest": 6, "kinetic_energy_and_motion": "Zn 42%, O 22%, Mo 21%"}, {"frequency_cm-1": 95, "symmetry": "A", "area_percent_of_strongest": 4, "kinetic_energy_and_motion": "O 60%, Zn 24%"}, {"frequency_cm-1": 99, "symmetry": "A", "area_percent_of_strongest": 6, "kinetic_energy_and_motion": "O 45%, Zn 28%, Se 20%"}, {"frequency_cm-1": 105, "symmetry": "A", "area_percent_of_strongest": 21, "kinetic_energy_and_motion": "Zn 33%, O 31%, Se 21%"}, {"frequency_cm-1": 110, "symmetry": "B", "area_percent_of_strongest": "<1", "kinetic_energy_and_motion": "O 57%, Zn 30%"}, {"frequency_cm-1": 119, "symmetry": "B", "area_percent_of_strongest": 1, "kinetic_energy_and_motion": "O 53%, Zn 28%"}, {"frequency_cm-1": 121, "symmetry": "B", "area_percent_of_strongest": 1, "kinetic_energy_and_motion": "Zn 49%, O 38%"}, {"frequency_cm-1": 127, "symmetry": "A", "area_percent_of_strongest": 2, "kinetic_energy_and_motion": "Zn 36%, O 31%, Se 26%"}, {"frequency_cm-1": 131, "symmetry": "B", "area_percent_of_strongest": 1, "kinetic_energy_and_motion": "Zn 65%, O 29%"}, {"frequency_cm-1": 140, "symmetry": "A", "area_percent_of_strongest": 1, "kinetic_energy_and_motion": "O 77%"}, {"frequency_cm-1": 146, "symmetry": "B", "area_percent_of_strongest": 2, "kinetic_energy_and_motion": "O 43%, Se 28%, Zn 23%"}, {"frequency_cm-1": 153, "symmetry": "B", "area_percent_of_strongest": 1, "kinetic_energy_and_motion": "O 39%, Zn 31%, Se 20%"}, {"frequency_cm-1": 160, "symmetry": "A", "area_percent_of_strongest": "<1", "kinetic_energy_and_motion": "Zn 48%, O 46%"}, {"frequency_cm-1": 164, "symmetry": "B", "area_percent_of_strongest": 1, "kinetic_energy_and_motion": "O 65%, Zn 21%"}, {"frequency_cm-1": 168, "symmetry": "A", "area_percent_of_strongest": 5, "kinetic_energy_and_motion": "O 55%, Zn 29%"}, {"frequency_cm-1": 173, "symmetry": "B", "area_percent_of_strongest": 1, "kinetic_energy_and_motion": "Zn 59%, O 30%"}, {"frequency_cm-1": 179, "symmetry": "A", "area_percent_of_strongest": 2, "kinetic_energy_and_motion": "Zn 46%, O 41%"}, {"frequency_cm-1": 190, "symmetry": "A", "area_percent_of_strongest": 3, "kinetic_energy_and_motion": "Zn 42%, Se 32%, O 23%"}, {"frequency_cm-1": 201, "symmetry": "A", "area_percent_of_strongest": 5, "kinetic_energy_and_motion": "Zn 53%, O 26%"}, {"frequency_cm-1": 202, "symmetry": "B", "area_percent_of_strongest": 2, "kinetic_energy_and_motion": "Zn 48%, O 32%, Se 20%"}, {"frequency_cm-1": 212, "symmetry": "B", "area_percent_of_strongest": 1, "kinetic_energy_and_motion": "Zn 50%, Se 25%, O 20%"}, {"frequency_cm-1": 215, "symmetry": "A", "area_percent_of_strongest": 2, "kinetic_energy_and_motion": "O 49%, Zn 32%, Mo 17%"}, {"frequency_cm-1": 249, "symmetry": "B", "area_percent_of_strongest": 1, "kinetic_energy_and_motion": "O 59%, Zn 22%, Mo 18%"}, {"frequency_cm-1": 264, "symmetry": "B", "area_percent_of_strongest": "<1", "kinetic_energy_and_motion": "O 81%"}, {"frequency_cm-1": 275, "symmetry": "A", "area_percent_of_strongest": 5, "kinetic_energy_and_motion": "O 60%, Zn 29%"}, {"frequency_cm-1": 280, "symmetry": "A", "area_percent_of_strongest": 6, "kinetic_energy_and_motion": "O 68%"}, {"frequency_cm-1": 286, "symmetry": "B", "area_percent_of_strongest": 1, "kinetic_energy_and_motion": "O 81%"}, {"frequency_cm-1": 310, "symmetry": "B", "area_percent_of_strongest": 5, "kinetic_energy_and_motion": "O 65%, Zn 22%"}, {"frequency_cm-1": 311, "symmetry": "A", "area_percent_of_strongest": 4, "kinetic_energy_and_motion": "O 79%"}, {"frequency_cm-1": 314, "symmetry": "B", "area_percent_of_strongest": 5, "kinetic_energy_and_motion": "O 78%"}, {"frequency_cm-1": 321, "symmetry": "A", "area_percent_of_strongest": 3, "kinetic_energy_and_motion": "O 76%"}, {"frequency_cm-1": 328, "symmetry": "A", "area_percent_of_strongest": 5, "kinetic_energy_and_motion": "O 85%"}, {"frequency_cm-1": 331, "symmetry": "B", "area_percent_of_strongest": 2, "kinetic_energy_and_motion": "O 78%"}, {"frequency_cm-1": 345, "symmetry": "B", "area_percent_of_strongest": 8, "kinetic_energy_and_motion": "O 81%"}, {"frequency_cm-1": 353, "symmetry": "A", "area_percent_of_strongest": 10, "kinetic_energy_and_motion": "O 86%"}, {"frequency_cm-1": 367, "symmetry": "A", "area_percent_of_strongest": 14, "kinetic_energy_and_motion": "O 85%"}, {"frequency_cm-1": 372, "symmetry": "B", "area_percent_of_strongest": 21, "kinetic_energy_and_motion": "O 96%"}, {"frequency_cm-1": 395, "symmetry": "A", "area_percent_of_strongest": 6, "kinetic_energy_and_motion": "O 85%"}, {"frequency_cm-1": 404, "symmetry": "A", "area_percent_of_strongest": 8, "kinetic_energy_and_motion": "O 82%"}, {"frequency_cm-1": 413, "symmetry": "B", "area_percent_of_strongest": "<1", "kinetic_energy_and_motion": "O 81%"}, {"frequency_cm-1": 428, "symmetry": "B", "area_percent_of_strongest": "<1", "kinetic_energy_and_motion": "O 82%"}, {"frequency_cm-1": 478, "symmetry": "B", "area_percent_of_strongest": 3, "kinetic_energy_and_motion": "O 95%"}, {"frequency_cm-1": 494, "symmetry": "A", "area_percent_of_strongest": 4, "kinetic_energy_and_motion": "O 94%"}, {"frequency_cm-1": 537, "symmetry": "A", "area_percent_of_strongest": 19, "kinetic_energy_and_motion": "O 81%, Se 16%"}, {"frequency_cm-1": 545, "symmetry": "B", "area_percent_of_strongest": 2, "kinetic_energy_and_motion": "O 81%"}, {"frequency_cm-1": 684, "symmetry": "A", "area_percent_of_strongest": 6, "kinetic_energy_and_motion": "O 86%; stretches Se–O"}, {"frequency_cm-1": 696, "symmetry": "B", "area_percent_of_strongest": 2, "kinetic_energy_and_motion": "O 85%; stretches Se–O"}, {"frequency_cm-1": 702, "symmetry": "A", "area_percent_of_strongest": 3, "kinetic_energy_and_motion": "O 86%; stretches Se–O"}, {"frequency_cm-1": 736, "symmetry": "B", "area_percent_of_strongest": 6, "kinetic_energy_and_motion": "O 84%; stretches Se–O"}, {"frequency_cm-1": 778, "symmetry": "B", "area_percent_of_strongest": 7, "kinetic_energy_and_motion": "O 87%; stretches Se–O and Mo–O"}, {"frequency_cm-1": 795, "symmetry": "A", "area_percent_of_strongest": 43, "kinetic_energy_and_motion": "O 82%, Mo 17%; stretches Mo–O"}, {"frequency_cm-1": 810, "symmetry": "A", "area_percent_of_strongest": 34, "kinetic_energy_and_motion": "O 90%; stretches Se–O"}, {"frequency_cm-1": 821, "symmetry": "A", "area_percent_of_strongest": 1, "kinetic_energy_and_motion": "O 81%, Mo 19%; stretches Mo–O"}, {"frequency_cm-1": 830, "symmetry": "B", "area_percent_of_strongest": 1, "kinetic_energy_and_motion": "O 84%; stretches Mo–O and Se–O"}, {"frequency_cm-1": 869, "symmetry": "B", "area_percent_of_strongest": 1, "kinetic_energy_and_motion": "O 82%, Mo 17%; stretches Mo–O"}, {"frequency_cm-1": 879, "symmetry": "A", "area_percent_of_strongest": 7, "kinetic_energy_and_motion": "O 84%, Mo 16%; stretches Mo–O"}, {"frequency_cm-1": 920, "symmetry": "B", "area_percent_of_strongest": 5, "kinetic_energy_and_motion": "O 86%; stretches Mo–O"}, {"frequency_cm-1": 944, "symmetry": "B", "area_percent_of_strongest": 18, "kinetic_energy_and_motion": "O 95%; stretches Mo–O"}, {"frequency_cm-1": 947, "symmetry": "A", "area_percent_of_strongest": 100, "kinetic_energy_and_motion": "O 99%; stretches Mo–O"}], "optical_modes_by_where_symmetry_allows_them": {"Raman and infrared": "32A + 31B"}, "mean_electronic_permittivity": 3.57}, "structure": {"cell": {"a": 5.146, "b": 8.321, "c": 7.228, "beta": 98.66}, "sites": [["Zn", "2a", 0.0345, 0, 0.2726], ["Zn", "2a", 0.4394, 0.1767, 0.9853], ["Mo", "2a", 0.4272, 0.665, 0.4836], ["Se", "2a", 0.0391, 0.8783, 0.8854], ["O", "2a", 0.1664, 0.3426, 0.9512], ["O", "2a", 0.2043, 0.6993, 0.8799], ["O", "2a", 0.2206, 0.514, 0.5517], ["O", "2a", 0.2522, 0.846, 0.4498], ["O", "2a", 0.2594, 0.9773, 0.0489], ["O", "2a", 0.2946, 0.1869, 0.338], ["O", "2a", 0.478, 0.109, 0.7327]], "relaxed_in": "r²SCAN", "starting_structure": "a measured one from the Crystallography Open Database"}, "ground_state": {"method": "r²SCAN", "program": "dft", "energy_above_hull_meV_per_atom": 0, "magnetic_order": "none"}, "notes_on_the_results": {"notes": ["In the vibration at 947 cm⁻¹, with the largest move of an atom taken as 0.1 Å, the first-order changes of length include +0.06 to +0.10 Å for Mo–O (1.75 to 1.79 Å long, and changing most at 1.75) and −0.09 to 0.00 Å for Zn–O (1.95 to 2.25 Å long, and changing most at 2.03).", "For the three strongest lines, the sites with at least 15% of the kinetic energy are: O4 (31%), O7 (29%) and O3 (27%) in the A line at 947 cm⁻¹; O6 (57%) and Mo (17%) in the A line at 795 cm⁻¹; O5 (30%), O1 (29%) and O2 (17%) in the A line at 810 cm⁻¹. An element's sites are numbered in the structure's order.", "Polar modes are given at their transverse frequencies, with only the Raman area that is scattered within about 15 cm⁻¹ of those. Their longitudinal and oblique waves scatter at other frequencies, up to 962 cm⁻¹, and are left out of the lines, the total and the shares.", "A separate calculation of its harmonic spectrum, by frozen waves, found no imaginary mode at its own wavevectors."]}, "run_times": {"this_property": ["r²SCAN DFPT Γ-point phonons, permittivity and Born charges with their ground state (22 atoms, 36 k-points, further k-points of its own for the field's response): 1.8 min on 16 vCPUs (AMD EPYC).", "r²SCAN DFPT Raman tensors and χ⁽²⁾ with their ground state (22 atoms, 18 k-points, 36-point k-mesh for the density and further k-points of its own for the field's response): 98 s on 16 vCPUs (AMD EPYC).", "Together these used 54 vCPU-minutes."]}}